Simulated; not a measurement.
{"formula": "Y2RuGe", "space_group": "Amm2", "property": "Bader charges", "method": {"name": "r²SCAN, with Bader's analysis of the density", "program": "our DFT code", "known_error": "In our tests on over 100 crystals, our DFT code's and VASP's mean charges of an element differed by 0.01 e in the median, and by about 0.3 e at most, in perchlorates, where our DFT code's match a calculation with all the electrons."}, "notes": ["Sites are numbered by element in the order of the structure's list, and are given only where an element's atoms differ by 0.05 e or more.", "A Bader charge is not an oxidation state: in a salt it's usually smaller, and in an alloy it also counts how the atoms share the space.", "Our own script averages the atoms' charges, and gives any maximum of the density on a bond between two like atoms of a non-metal or metalloid to those atoms.", "Electrons between the atoms, as in an electride, count as an atom's unless the density has a maximum there."], "values": {"mean_charges_e": {"Y": 1.55, "Ru": -1.71, "Ge": -1.38}, "charges_of_unlike_sites_e": {"Y1": 1.57, "Y2": 1.52}, "mean_basin_volumes_Å3": {"Y": 16.7, "Ru": 28.8, "Ge": 26.6}}, "structure": {"cell": {"a": 3.804, "b": 4.265, "c": 10.936}, "sites": [["Y", "2a", 0, 0, 0], ["Y", "2b", 0.5, 0, 0.2819], ["Ru", "2a", 0, 0, 0.7314], ["Ge", "2b", 0.5, 0, 0.579]], "relaxed_in": "r²SCAN", "starting_structure": "a calculated one from the Alexandria database"}, "ground_state": {"method": "r²SCAN", "program": "our DFT code", "energy_above_hull_meV_per_atom": 54, "magnetic_order": "none"}, "run_times": {"this_property": ["Our DFT code, r²SCAN single point with Bader charges (4 atoms, 2,304 k-points): 38 s on 4 vCPUs (AMD EPYC)."]}}